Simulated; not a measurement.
{"conductor": "IrSi (MnP type)", "space_group": "Pnma (62)", "shape": "a free-standing (100) film with both faces ending in Si that, as cut, lies 1.00 Å above the next layer, of Ir", "atoms_in_the_bare_cut's_repeat": "Ir14Si14", "nominal_thickness_nm_at_r²SCAN's_lattice": 1.94, "series": ["The (100) films of IrSi (MnP type) with both faces ending in Si that, as cut, lies 1.00 Å above the next layer, of Ir", "Conductors' bare films of about 1.8 nm in thickness"], "about": "The ballistic conductance counts the channels that are open along the current, with the atoms at rest. It's the most that this perfect periodic structure could pass, with ideal contacts, and isn't a resistivity: a real line conducts far less once it's longer than a mean free path, and roughness can scatter its surface's states most.", "method": "Plane-wave PAW DFT in VASP, in r²SCAN, PBEsol, RPBE and PBEsol+SOC, at 450 eV, with the datasets Si and Ir, about 15 Å of vacuum and no dipole correction. The structure is r²SCAN's, and in PBEsol and RPBE it's scaled evenly to that method's own bulk volume, without being relaxed again. PBEsol+SOC adds spin–orbit coupling to PBEsol's converged potential, without further self-consistency. The self-consistent run, which gives the work function, has a Gaussian smearing of 0.06 eV, and k-points that span 60 Å or more. In its fixed potential we took the bands and their slopes at 112 k-points in r²SCAN. Our own script then continued each level linearly across its cell of that mesh, found the chemical potential at 300 K, and averaged the number of open channels over the electrons' energies. The bulk's values are calculated likewise, along the same direction. The nominal thickness is that of a layer that holds the conductor's atoms at the bulk's mean volume for an atom. The excess energy is at 0 K, over as much of the bulk crystal as its atoms make. 1 fΩ m² is 10⁻¹⁵ Ω m², and one quantum is 77.5 µS.", "structure_found_by": "It's a flat cut through the crystal. It keeps r²SCAN's bulk lattice along its plane, in the shortest repeat. PBEsol relaxed all its atoms, both as cut and from a shaken start with no symmetry. The shaken one ended no lower, to within 9 meV, so r²SCAN then relaxed the other. Longer repeats and other packings weren't searched, so it needn't be the lowest form, and a real film might reconstruct or break up. r²SCAN's relaxation has 0.1 eV of smearing, and k-points that span 40 Å or more. With those it also tried a start with parallel moments and one with mixed signs. No moment of 0.1 μB stayed that lowers the cell by 3 meV, so the final runs start with no spin.", "tests": "Our sums gave free electrons' exact conductance within 1% in one, two and three dimensions, but they can miscount at a node or a small gap, usually upwards, unless the mesh there is very fine. Several metals' bulk conductances are within about 1% of those that a second code, our DFT code, gave by another method, and CoSi's and CuAl2's within 3%. A finer mesh moved most tested bulks' by at most about 1%. In seven films, of Cu, Ru, Mo, NiAl, MoP, CoSi and NbAs, a cutoff of 600 eV, 5 Å more vacuum, denser k-points or a finer mesh for the bands moved r²SCAN's conductance by at most 1.1%, its excess energy by 0.4% and its work function by 0.03 eV (0.7%). ", "lab_check": "The conductance hasn't been checked against measurements. The work functions missed our check, on 24 clean faces of ten elements, in films of 1.5 nm or more, against Derry, Kern and Worth's recommended values (as arXiv:1902.07811 quotes them). On average r²SCAN's were 0.28 eV (5.9%) off, PBEsol's 0.20 eV (4.2%) and RPBE's 0.41 eV (8.7%), mostly too low, where our mark was 5%. Their changes between faces were 38 to 43% off, against a mark of 35%, though about 89% had the right sign.", "results": {"r²SCAN": {"ballistic_conductance_along": {"[010]": {"in_quanta_of_2e2_over_h_per_nm_of_width": 15.3, "per_area_of_the_cross_section_per_fOhm_m2": 0.612, "the_bulk's_per_fOhm_m2": 0.681, "over_the_bulk's": 0.898, "quanta_with_the_chemical_potential_shifted_by_eV": {"-0.2": 15.4, "-0.1": 16.3, "+0.1": 14.6, "+0.2": 14.3}, "conductivity_over_the_bulk's_if_all_states_had_one_lifetime": 0.755}, "[001]": {"in_quanta_of_2e2_over_h_per_nm_of_width": 9.21, "per_area_of_the_cross_section_per_fOhm_m2": 0.367, "the_bulk's_per_fOhm_m2": 0.318, "over_the_bulk's": 1.15, "quanta_with_the_chemical_potential_shifted_by_eV": {"-0.2": 10.3, "-0.1": 9.84, "+0.1": 8.83, "+0.2": 10.1}, "conductivity_over_the_bulk's_if_all_states_had_one_lifetime": 1.08}}, "density_of_states_at_the_chemical_potential_per_eV_and_atom_of_the_conductor": 0.391, "the_bulk's_density_of_states": 0.323, "work_function_eV": 5.0, "excess_energy_eV_per_atom": 0.25, "excess_energy_per_nominal_surface_J_m2": 2.74}, "PBEsol": {"lengths_scaled_by": 0.9965, "ballistic_conductance_along": {"[010]": {"in_quanta_of_2e2_over_h_per_nm_of_width": 15.8, "per_area_of_the_cross_section_per_fOhm_m2": 0.631, "the_bulk's_per_fOhm_m2": 0.693, "over_the_bulk's": 0.911, "quanta_with_the_chemical_potential_shifted_by_eV": {"-0.2": 15.6, "-0.1": 16.8, "+0.1": 15.6, "+0.2": 14.3}, "conductivity_over_the_bulk's_if_all_states_had_one_lifetime": 0.764}, "[001]": {"in_quanta_of_2e2_over_h_per_nm_of_width": 9.89, "per_area_of_the_cross_section_per_fOhm_m2": 0.396, "the_bulk's_per_fOhm_m2": 0.33, "over_the_bulk's": 1.2, "quanta_with_the_chemical_potential_shifted_by_eV": {"-0.2": 11.4, "-0.1": 10.5, "+0.1": 10.5, "+0.2": 10.3}, "conductivity_over_the_bulk's_if_all_states_had_one_lifetime": 1.17}}, "density_of_states_at_the_chemical_potential_per_eV_and_atom_of_the_conductor": 0.427, "the_bulk's_density_of_states": 0.352, "work_function_eV": 5.01, "excess_energy_eV_per_atom": 0.257, "excess_energy_per_nominal_surface_J_m2": 2.85}, "RPBE": {"lengths_scaled_by": 1.0094, "ballistic_conductance_along": {"[010]": {"in_quanta_of_2e2_over_h_per_nm_of_width": 15.3, "per_area_of_the_cross_section_per_fOhm_m2": 0.606, "the_bulk's_per_fOhm_m2": 0.676, "over_the_bulk's": 0.897, "quanta_with_the_chemical_potential_shifted_by_eV": {"-0.2": 15.2, "-0.1": 16.5, "+0.1": 15.1, "+0.2": 13.9}, "conductivity_over_the_bulk's_if_all_states_had_one_lifetime": 0.763}, "[001]": {"in_quanta_of_2e2_over_h_per_nm_of_width": 9.35, "per_area_of_the_cross_section_per_fOhm_m2": 0.37, "the_bulk's_per_fOhm_m2": 0.325, "over_the_bulk's": 1.14, "quanta_with_the_chemical_potential_shifted_by_eV": {"-0.2": 10.6, "-0.1": 9.83, "+0.1": 9.71, "+0.2": 9.94}, "conductivity_over_the_bulk's_if_all_states_had_one_lifetime": 1.11}}, "density_of_states_at_the_chemical_potential_per_eV_and_atom_of_the_conductor": 0.433, "the_bulk's_density_of_states": 0.371, "work_function_eV": 4.81, "excess_energy_eV_per_atom": 0.214, "excess_energy_per_nominal_surface_J_m2": 2.3}, "PBEsol+SOC": {"lengths_scaled_by": 0.9965, "ballistic_conductance_along": {"[010]": {"in_quanta_of_2e2_over_h_per_nm_of_width": 15.1, "per_area_of_the_cross_section_per_fOhm_m2": 0.603, "the_bulk's_per_fOhm_m2": 0.68, "over_the_bulk's": 0.888, "quanta_with_the_chemical_potential_shifted_by_eV": {"-0.2": 11.9, "-0.1": 14.5, "+0.1": 14.7, "+0.2": 13.0}, "conductivity_over_the_bulk's_if_all_states_had_one_lifetime": 0.632}, "[001]": {"in_quanta_of_2e2_over_h_per_nm_of_width": 9.29, "per_area_of_the_cross_section_per_fOhm_m2": 0.372, "the_bulk's_per_fOhm_m2": 0.313, "over_the_bulk's": 1.19, "quanta_with_the_chemical_potential_shifted_by_eV": {"-0.2": 9.48, "-0.1": 9.79, "+0.1": 9.5, "+0.2": 9.11}, "conductivity_over_the_bulk's_if_all_states_had_one_lifetime": 1.1}}, "density_of_states_at_the_chemical_potential_per_eV_and_atom_of_the_conductor": 0.487, "the_bulk's_density_of_states": 0.356}}, "agreement_on_the_conductance_per_area": {"[010]": {"range_across_methods_as_percent_of_their_mean": 5, "it_is": "below the bulk's in every method"}, "[001]": {"range_across_methods_as_percent_of_their_mean": 8, "it_is": "above the bulk's in every method"}}, "inside_the_film": {"about": "In r²SCAN. The shares of the conductance along [010] weigh each state by its projections on the atoms' spheres, which favour d orbitals.", "layers": 21, "spacings_of_the_top_layers_in_the_bulk_and_here_A": [[1.008, 0.846], [1.008, 0.971], [0.758, 0.778]], "percent_of_the_conductance_by_layer_from_the_top": [["Si", 0.9], ["Ir2", 13.9], ["Si", 0.6], ["Si", 0.6], ["Ir2", 12.4], ["Si", 0.5], ["Si", 0.6], ["Ir2", 12.9], ["Si", 0.5], ["Si", 0.5], ["Ir2", 13.0], ["Si", 0.5], ["Si", 0.5], ["Ir2", 12.9], ["Si", 0.6], ["Si", 0.5], ["Ir2", 12.4], ["Si", 0.6], ["Si", 0.6], ["Ir2", 13.9], ["Si", 0.9]]}, "structure_in_r²SCAN": {"repeat_A": [[3.2566, 0.0, 0.0], [0.0, 6.2777, 0.0]], "currents'_directions": {"[010]": [1.0, 0.0, 0.0], "[001]": [0.0, 1.0, 0.0]}, "atoms_A": [["Si", 2.442, 8.995, 7.707], ["Ir", 2.442, 4.935, 8.548], ["Ir", 0.814, 7.51, 8.558], ["Si", 0.814, 3.551, 9.524], ["Si", 2.442, 6.678, 10.303], ["Ir", 2.442, 4.439, 11.315], ["Ir", 0.814, 8.151, 11.302], ["Si", 0.814, 5.887, 12.309], ["Si", 2.442, 9.025, 13.079], ["Ir", 2.442, 4.994, 14.077], ["Ir", 0.814, 7.571, 14.077], ["Si", 0.814, 3.543, 15.089], ["Si", 2.442, 6.677, 15.846], ["Ir", 2.442, 4.428, 16.849], ["Ir", 0.814, 8.127, 16.851], ["Si", 0.814, 5.878, 17.854], ["Si", 2.442, 9.012, 18.611], ["Ir", 2.442, 4.985, 19.623], ["Ir", 0.814, 7.562, 19.623], ["Si", 0.814, 3.53, 20.621], ["Si", 2.442, 6.669, 21.391], ["Ir", 2.442, 4.405, 22.398], ["Ir", 0.814, 8.116, 22.385], ["Si", 0.814, 5.877, 23.397], ["Si", 2.442, 9.004, 24.176], ["Ir", 2.442, 5.046, 25.142], ["Ir", 0.814, 7.62, 25.152], ["Si", 0.814, 3.56, 25.993]]}, "run_times": ["r²SCAN relaxation of a bulk crystal, in VASP, 2 runs (8 atoms): 68 to 396 s each on 16 vCPUs (AMD EPYC).", "r²SCAN bands of a bulk crystal, in VASP (8 atoms): 623 s on 32 vCPUs (AMD EPYC).", "PBEsol relaxation of a bulk crystal, in VASP, 2 runs (8 atoms): 51 to 245 s each on 16 vCPUs (AMD EPYC).", "PBEsol bands of a bulk crystal, in VASP (8 atoms): 391 s on 32 vCPUs (AMD EPYC).", "RPBE relaxation of a bulk crystal, in VASP, 2 runs (8 atoms): 37 to 242 s each on 16 vCPUs (AMD EPYC).", "RPBE bands of a bulk crystal, in VASP (8 atoms): 320 s on 32 vCPUs (AMD EPYC).", "PBEsol bands with spin–orbit coupling of a bulk crystal, in VASP (8 atoms): 1,345 s on 32 vCPUs (Intel Xeon).", "PBEsol relaxation of a film, in VASP, 2 runs (28 atoms): 704 to 1,089 s each on 32 vCPUs (AMD EPYC).", "r²SCAN relaxation of a film, in VASP (28 atoms): 2,027 s on 32 vCPUs (AMD EPYC).", "r²SCAN single point of a film, in VASP, 2 runs (28 atoms): 1,416 to 2,817 s each on 32 vCPUs (AMD EPYC).", "r²SCAN bands of a film, in VASP (28 atoms): 5,507 s on 32 vCPUs (Intel Xeon).", "r²SCAN single point of a bulk crystal, in VASP (8 atoms): 226 s on 16 vCPUs (Intel Xeon).", "PBEsol bands of a film, in VASP (28 atoms): 2,034 s on 32 vCPUs (AMD EPYC).", "PBEsol single point of a bulk crystal, in VASP (8 atoms): 100 s on 16 vCPUs (AMD EPYC).", "RPBE bands of a film, in VASP (28 atoms): 1,264 s on 32 vCPUs (Intel Xeon).", "RPBE single point of a bulk crystal, in VASP (8 atoms): 152 s on 16 vCPUs (Intel Xeon).", "PBEsol bands with spin–orbit coupling of a film, in VASP (28 atoms): 4,876 s on 32 vCPUs (Intel Xeon)."]}